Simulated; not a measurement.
{"formula": "Sc6CuAl3", "space_group": "P2_1/m", "property": "plasma frequency and Fermi velocity", "method": {"name": "r²SCAN", "program": "The DFT code and BoltzTraP2 26.3.1", "known_error": "In our tests on 28 metals, its plasma frequencies missed the measured ones by 13% in the median and were mostly too high, most of all in the magnets Fe and FeSn, at 1.7 and 2.6 times the measured."}, "notes": ["BoltzTraP2 interpolated the bands from 2870 irreducible k-points. The sums over the Fermi surface are at 300 K, without spin–orbit coupling. The plasma frequency is Drude's, unscreened. All electrons are taken to have one mean free path λ, which isn't calculated. Correlations that make electrons heavier are left out.", "These are the figures of the magnetic order that is given, and can change much with that order."], "caution": "The crystal's structure or ground state is in some doubt; see the notes after the results.", "structure": {"cell": {"a": 8.289, "b": 4.818, "c": 10.614, "beta": 109.53}, "sites": [["Sc", "2e", 0.0365, 0.25, 0.4194], ["Sc", "2e", 0.264, 0.25, 0.0045], ["Sc", "2e", 0.361, 0.25, 0.3353], ["Sc", "2e", 0.3987, 0.25, 0.6334], ["Sc", "2e", 0.6533, 0.25, 0.1893], ["Sc", "2e", 0.8292, 0.25, 0.8374], ["Cu", "2e", 0.5404, 0.25, 0.8961], ["Al", "2e", 0.1048, 0.25, 0.7196], ["Al", "2e", 0.73, 0.25, 0.5313], ["Al", "2e", 0.9746, 0.25, 0.1277]], "relaxed_in": "r²SCAN", "starting_structure": "a calculated one from the Alexandria database"}, "values": {"plasma_frequency_eV": 1.65, "rms_fermi_velocity_1e5_m_per_s": 1.74, "resistivity_times_mean_free_path_1e-16_ohm_m2": 34.3, "lowest_plasma_frequency_eV": 1.35, "highest_plasma_frequency_eV": 1.86, "resistivity_times_mean_free_path_along_best_axis_1e-16_ohm_m2": 26.7, "resistivity_times_mean_free_path_along_worst_axis_1e-16_ohm_m2": 50.4, "spin_polarisation_of_current_percent": 3}, "ground_state": {"method": "r²SCAN", "program": "dft", "energy_above_hull_meV_per_atom": 51, "magnetic_order": "ferromagnetic", "kind_of_order_is_decided_in_this_method": false}, "notes_on_the_results": {"notes": ["The plasma frequency is 1.86 eV along b, 1.69 at 7° from the normal to the bc plane and 1.35 at 7° from c, with a root mean square of 1.65.", "The resistivity times λ is 26.7 × 10⁻¹⁶ Ω m² along b, 33.2 at 8° from a and 50.4 at 8° from the normal to the ab plane, with a harmonic mean of 34.3.", "The mean plasma frequency is 1.19 eV for the majority spin and 1.15 eV for the minority spin, which add in squares. In these sums the two spins have 0.39 and 0.30 states per eV and atom, with root-mean-square velocities of 1.66 and 1.84 × 10⁵ m/s. With one relaxation time, the current's spin polarisation is 3%, in favour of the majority spin.", "The remaining notes are on the crystal's structure and ground state.", "The magnetic order is undecided, since the lowest states are too close to rank with confidence. DFT often gives a metal weak moments that the real one lacks, so this one's may not be real."]}, "run_times": {"this_property": ["r²SCAN single point with band energies, 16 runs (20 atoms, 240 k-points, spin-polarised): from 68 s (bands at 155 k-points) to 2.5 min (bands at 479 k-points) on 16 vCPUs (AMD EPYC), summing to 29 min.", "BoltzTraP2, band interpolation and Boltzmann transport, 5 runs (20 atoms): from 3 s (23 bands, 59 irreducible k-points) to 60 s (24 bands, 2,870 irreducible k-points) on 4 vCPUs (AMD EPYC), summing to 85 s.", "Together these used 7.8 vCPU-hours."]}}